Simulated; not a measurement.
{"material": "amorphous Nb₆₇La₃₃ oxide", "nominal_atomic_percent": {"La": 10.41, "Nb": 21.14, "O": 68.45}, "how_its_cells_were_made": "The learned potential PET-MAD-S 1.6 cooled 6 melts of about 102 atoms (starting temperature 3300 to 4100 K) at 74 to 89 K/ps, with its pressure corrected to DFT's, to 45% of their starting temperature, and then to 300 K in a few ps. VASP, in r²SCAN+rVV10 without spin, then relaxed each glass's atoms and volume at 0 K. Springs kept the hot anions from pairing. So fast a quench leaves more disorder than a real glass has, and the composition may really crystallise or unmix.", "cell": "Number 5 of 6. One cell's values scatter about the glass's.", "atoms_in_the_cell": {"La": 11, "Nb": 21, "O": 69}, "structure": {"method": "A learned potential's quench, last relaxed in r²SCAN+rVV10 by our DFT code.", "cubic_cell_side_angstrom": 11.334, "positions_angstrom": {"La": [[7.45, 6.61, 8.83], [1.51, 10.07, 0.16], [1.92, 4.94, 7.49], [5.87, 10.49, 8.4], [9.07, 2.56, 5.1], [4.99, 2.59, 9.99], [7.97, 8.54, 2.89], [0.31, 8.22, 8.3], [3.26, 2.25, 5.84], [4.77, 6.35, 2.69], [8.46, 0.39, 0.36]], "Nb": [[3.15, 1.6, 2.3], [8.29, 9.3, 6.53], [1.5, 4.17, 3.46], [11.29, 11.22, 5.94], [5.77, 4.12, 6.77], [0.99, 8.74, 4.27], [8.17, 2.81, 8.64], [9.14, 5.15, 2.61], [4.62, 7.48, 6.56], [2.58, 5.75, 10.72], [10.43, 4.88, 10.51], [9.76, 8.26, 11.29], [0.01, 0.78, 2.65], [6.33, 11.25, 3.9], [6.43, 2.8, 2.55], [9.63, 6.37, 5.95], [3.74, 10.46, 5.17], [11.26, 2.04, 8.86], [5.47, 8.92, 11.3], [0.63, 6.8, 1.95], [2.21, 0.21, 8.48]], "O": [[9.58, 5.0, 4.57], [4.93, 2.57, 7.53], [3.84, 9.68, 0.14], [2.28, 5.81, 2.78], [9.64, 1.31, 2.9], [7.16, 1.6, 4.16], [5.57, 6.05, 7.47], [1.27, 4.07, 5.24], [0.45, 7.9, 0.34], [2.89, 6.99, 6.87], [4.31, 9.4, 6.83], [7.29, 9.92, 4.85], [1.96, 9.8, 9.06], [7.13, 1.49, 9.47], [11.22, 4.91, 2.68], [10.4, 9.44, 10.03], [1.71, 2.27, 7.81], [7.66, 6.19, 2.8], [9.98, 6.98, 1.81], [10.96, 0.2, 0.96], [6.54, 10.39, 10.84], [1.87, 6.67, 9.32], [1.14, 0.88, 9.97], [3.21, 3.25, 3.48], [9.32, 7.98, 7.51], [9.27, 9.54, 1.23], [0.96, 5.39, 0.4], [2.87, 0.55, 4.21], [9.73, 1.96, 10.01], [2.07, 0.15, 1.88], [9.02, 4.49, 9.36], [9.03, 7.93, 5.0], [7.52, 2.72, 6.9], [1.54, 8.46, 2.4], [0.18, 10.46, 3.79], [3.89, 4.45, 6.3], [0.34, 9.24, 6.07], [1.11, 2.44, 2.48], [3.78, 6.68, 0.39], [0.17, 7.11, 4.02], [9.51, 10.96, 5.76], [5.52, 8.19, 9.57], [6.64, 4.09, 8.89], [2.74, 8.76, 4.8], [6.7, 8.44, 7.06], [4.78, 10.06, 3.66], [0.39, 3.88, 9.49], [3.94, 0.55, 9.04], [7.15, 10.81, 2.32], [8.27, 5.55, 6.83], [9.48, 4.52, 0.75], [5.49, 4.26, 2.05], [8.05, 7.67, 10.87], [5.96, 8.07, 1.62], [2.24, 11.25, 6.54], [5.13, 0.31, 5.72], [8.06, 10.57, 7.82], [9.98, 2.57, 7.52], [10.36, 6.63, 9.98], [0.07, 1.47, 4.96], [8.23, 3.54, 2.89], [11.33, 0.24, 7.81], [5.08, 7.2, 4.83], [3.63, 2.17, 0.66], [5.04, 1.36, 2.88], [11.23, 6.19, 6.92], [3.37, 4.38, 9.78], [6.15, 3.96, 5.01], [6.86, 2.13, 0.92]]}}, "density": {"method": "The volume that VASP's r²SCAN+rVV10 gave after the learned potential's quench.", "known_error": "It was 4% from the measured density (root mean square) in 45 oxide glasses and dense films.", "g_per_cm3": 5.23}, "thermal_conductivity": {"method": "Calculated by the harmonic theory of Allen and Feldman, in r²SCAN+rVV10 without spin, by our plane-wave PAW DFT code. That relaxed the cell's atoms again at its volume, to 0.003 eV/Å, and found its force constants by perturbation theory, at 500 eV and Γ. They were interpolated to 4×4×4 wavevectors, with the long-ranged forces of the Born charges. A mode's diffusivity sums its couplings to the others by the heat flux, and we gave that sum's delta function a Gaussian's standard deviation of 0.99 meV, which is four spacings of the lower half of the modes. The modes have Bose–Einstein statistics, and the structure is frozen at every temperature. Anharmonicity, the long free paths of sound waves, any electrons' heat and a film's interfaces are left out.", "known_error": "It usually reads low, and it failed its check on films. For about 55 bulk oxide glasses at room temperature, it gave a median 0.8 of the measured value, and 0.65 to 1.1 for eight in ten. About a quarter of those were measured as diffusivities, which we multiplied by our own heat capacities. For 19 oxide and nitride films the median was 0.8 too, but that range was 0.5 to 1.6, and it predicted the changes between one laboratory's films no better than assuming none. In–Zn and In–Ga–Zn oxides read 0.45 to 0.75, and no oxide of Hf or Zr could be checked. Other temperatures are nearly unchecked, and the cold values can be much lower still, as Si₃N₄'s was at 100 K.", "cautions": ["Some of these results are doubtful; see the notes after them."], "at_300_k_w_per_m_k": 0.703, "along_x_y_and_z_at_300_k_w_per_m_k": [0.748, 0.707, 0.653], "by_temperature_w_per_m_k": {"100 K": 0.385, "150 K": 0.508, "200 K": 0.595, "250 K": 0.657, "300 K": 0.703, "400 K": 0.762, "500 K": 0.795, "600 K": 0.816}, "notes_on_the_results": {"cautions": ["In this cell, some interpolated modes away from Γ are imaginary, and are left out."]}}, "dielectric_response": {"method": "Perturbation theory in r²SCAN+rVV10 by our DFT code, on a shifted 2×2×2 mesh, with the ions' part from the harmonic modes at Γ. One soft mode can dominate that part in a cell.", "known_error": "These weren't themselves checked against measurements. In 356 oxide cells both constants were a median 2% above those of a method in VASP, whose static constant erred by about 25% against measured oxides. That one was 1.6 to 1.8 times too high for five of nine films with much La or Zr, and only 0.4 to 0.6 of the four highest measured constants, those of Nb₂O₅, SrTa₂O₆, LaLuO₃ and a bismuth borate.", "electronic_dielectric_constant": 4.38, "static_dielectric_constant": 22.0, "mean_born_charges_e": {"La": 4.55, "Nb": 5.54, "O": -2.41}}, "run_times": ["r²SCAN+rVV10 relaxation, perturbation theory with a field and Allen–Feldman sums in our DFT code (101 atoms): 652 s on 16 vCPUs (AMD EPYC)."]}